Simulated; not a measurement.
{"formula": "Sr2La2MgRu3O12", "space_group": "P2_1/c", "property": "electric field gradients and quadrupole couplings", "method": {"name": "r²SCAN", "program": "dft", "known_error": "In our tests on 74 crystals, none a known magnet or with a U, 83 quadrupole couplings lay typically 10% from the measured ones, but small ones can be far off, and in four salts with nearly degenerate d orbitals Fe's Mössbauer splittings were mostly 1.6 to 3 times too large."}, "notes": ["The gradients are for atoms at rest. Vzz is the tensor's principal value of largest size. A coupling is the size of eQVzz/h, for the isotope's tabulated quadrupole moment Q (Stone, IAEA, INDC(NDS)-0833, 2021). A site's number counts its element's sites in the structure's order.", "The gradients are those of the magnetic state, whose order, uneven filling of the orbitals or slight distortion can give a site a gradient or an asymmetry that the structure's symmetry forbids. Where it makes a site's atoms differ, the largest is given. An NQR line leaves out the hyperfine field of that order, which would split it.", "The remaining notes are on the crystal's structure and ground state.", "Without a U, r²SCAN can turn an insulating oxide or halide with moments into a metal.", "r²SCAN can give a metal moments that are too large, or that the real one lacks, and can choose the wrong order."], "caution": "The crystal's structure or ground state is in some doubt; see the notes after the results.", "values": {"sites": {"Sr": {"Vzz_1e21_V_per_m2": -4.05, "asymmetry": 0.7, "isotope": "87Sr", "quadrupole_coupling_size_MHz": 29.9, "highest_NQR_line_MHz": 4.78}, "La": {"Vzz_1e21_V_per_m2": 11.9, "asymmetry": 0.77, "Vzz_axis": "at 86° to its shortest bond (to O)", "isotope": "139La", "quadrupole_coupling_size_MHz": 59.4, "highest_NQR_line_MHz": 11.9}, "Mg": {"Vzz_1e21_V_per_m2": 2.13, "asymmetry": 0.1, "isotope": "25Mg", "quadrupole_coupling_size_MHz": 10.3, "highest_NQR_line_MHz": 3.07}, "Ru1": {"Vzz_1e21_V_per_m2": null}, "Ru2": {"Vzz_1e21_V_per_m2": -3.48, "asymmetry": 0.58, "isotope": "101Ru", "quadrupole_coupling_size_MHz": 38.8, "highest_NQR_line_MHz": 11.0}, "O1": {"Vzz_1e21_V_per_m2": 2.06, "asymmetry": 0.3, "isotope": "17O", "quadrupole_coupling_size_MHz": 1.28, "highest_NQR_line_MHz": 0.377}, "O2": {"Vzz_1e21_V_per_m2": 7.04, "asymmetry": 0.1, "isotope": "17O", "quadrupole_coupling_size_MHz": 4.36, "highest_NQR_line_MHz": 1.3}, "O3": {"Vzz_1e21_V_per_m2": 9.17, "asymmetry": 0.1, "isotope": "17O", "quadrupole_coupling_size_MHz": 5.68, "highest_NQR_line_MHz": 1.7}, "O4": {"Vzz_1e21_V_per_m2": 9.52, "asymmetry": 0.02, "isotope": "17O", "quadrupole_coupling_size_MHz": 5.89, "highest_NQR_line_MHz": 1.77}, "O5": {"Vzz_1e21_V_per_m2": 8.99, "asymmetry": 0.04, "isotope": "17O", "quadrupole_coupling_size_MHz": 5.57, "highest_NQR_line_MHz": 1.67}, "O6": {"Vzz_1e21_V_per_m2": 10.1, "asymmetry": 0.05, "isotope": "17O", "quadrupole_coupling_size_MHz": 6.27, "highest_NQR_line_MHz": 1.88}}}, "structure": {"cell": {"a": 15.864, "b": 5.547, "c": 5.557, "beta": 90.22}, "sites": [["Sr", "4e", 0.3764, 0.0043, 0.4706], ["La", "4e", 0.1163, 0.5076, 0.0321], ["Mg", "2a", 0, 0, 0], ["Ru", "2b", 0.5, 0, 0], ["Ru", "4e", 0.2517, 0.0046, 0.9974], ["O", "4e", 0.0154, 0.7009, 0.7999], ["O", "4e", 0.1301, 0.0662, 0.9871], ["O", "4e", 0.2303, 0.7163, 0.7813], ["O", "4e", 0.2674, 0.2154, 0.7141], ["O", "4e", 0.3767, 0.5598, 0.5051], ["O", "4e", 0.4841, 0.2196, 0.7196]], "relaxed_in": "r²SCAN", "starting_structure": "a calculated one from the Alexandria database"}, "ground_state": {"method": "r²SCAN", "program": "dft", "energy_above_hull_meV_per_atom": 20, "magnetic_order": "ferromagnetic", "kind_of_order_is_decided_in_this_method": false}, "notes_on_the_results": {"notes": ["In 10²¹ V/m², Vzz comes out as −1.41 (asymmetry 0.25) at Ru1. That isn't given as a value, since it changes much with the k-points.", "At Sr, Mg, Ru2, O1, O2, O3, O4, O5 and O6, a coarser mesh of k-points may change the gradient by up to a quarter, or by 0.04 × 10²¹ V/m² where it is small.", "The remaining notes are on the crystal's structure and ground state.", "Another structure of this formula, one from the Materials Project in space group P1, lies 16 meV per atom below the crystal.", "The magnetic order is undecided, since the lowest states are too close to rank with confidence.", "The ground state leaves out spin–orbit coupling, which is strong on Ru, and can change or remove the moments, and with them the order and any gap."]}, "run_times": {"this_property": ["r²SCAN single point with electric field gradients, 2 runs (40 atoms, spin-polarised): 99 s (112 k-points) and 2.8 min (196 k-points) on 16 vCPUs (Intel Xeon)."]}}